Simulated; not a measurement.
{"formula": "LiOsO3", "space_group": "R3c", "property": "band gap and magnetic moments under pressure", "method": {"name": "r²SCAN, from cells of slightly less and more volume with the shape and atoms relaxed, at 0 K", "program": "dft", "known_error": "In our tests of r²SCAN on nine mostly stiff crystals without moments, the gap's dE/d ln V was on average 1.0 eV from the measured one and its dE/dP 7 meV per GPa, though a soft crystal's error per GPa can be many times that, and those tests say nothing of a magnet's slopes."}, "notes": ["The slopes leave out spin–orbit coupling, which can change them.", "The remaining notes are on the crystal's structure and ground state.", "With spin–orbit coupling a gap in r²SCAN is usually too narrow, so it needn't be nearer the real one than the gap without.", "The magnetic orders were compared without spin–orbit coupling, which is strong on Os, and can change which is lowest.", "r²SCAN can choose the wrong magnetic order, or give one to a crystal that really has none."], "caution": "Some of these results are doubtful; see the notes after them.", "structure": {"cell": {"a": 5.043, "c": 13.32}, "sites": [["Li", "6a", 0, 0, 0], ["Os", "6a", 0, 0, 0.2147], ["O", "18b", 0.0393, 0.3379, 0.2949]], "relaxed_in": "r²SCAN", "starting_structure": "a calculated one from the Materials Project"}, "values": {"gap_slope_with_pressure_meV_per_GPa": -6.3, "gap_slope_with_log_volume_eV": 1.07, "least_direct_gap_slope_with_log_volume_eV": 0.43, "log_moment_slope_with_log_volume": 0.5, "hydrostatic_bulk_modulus_GPa": 171}, "ground_state": {"method": "r²SCAN", "program": "dft", "energy_above_hull_meV_per_atom": 0, "band_gap_eV": 0.54, "band_gap_with_spin_orbit_eV": 0.34, "magnetic_order": "antiferromagnetic"}, "notes_on_the_results": {"notes": ["With 2% less and more volume (steps of 0.02 in ln V), and the shape and atoms relaxed, in the same magnetic order, the pressure changes by +3.54 and −3.29 GPa, which is a bulk modulus of 171 GPa. Each 1% of volume changes a by 0.38% and c by 0.23%.", "The r²SCAN gap changes by −22 meV when squeezed and by +21 meV when stretched, so dE/d ln V is 1.07 eV and dE/dP is −6.3 meV per GPa.", "The least direct gap changes by −9 meV when squeezed and by +9 meV when stretched, so its dE/d ln V is 0.43 eV and its dE/dP is −2.5 meV per GPa.", "The integral of the spin density's size, which is 0.37 μB per atom, changes by −1.02% when squeezed and by +0.99% when stretched, so d ln m/d ln V is 0.50.", "A slope of under 1 eV in the volume is within the method's error, so even its sign is unsure.", "The remaining notes are on the crystal's structure and ground state.", "Without a U, the gap in r²SCAN of a compound with moments on an open d shell can be several times too narrow."]}, "run_times": {"this_property": ["r²SCAN relaxation in a fixed cell, 5 runs (10 atoms, 432 k-points, spin-polarised): from 9 s (1 step) to 21 s (4 steps) on 16 vCPUs (AMD EPYC), summing to 76 s.", "r²SCAN single point with band energies, 3 runs (10 atoms, 432 k-points, bands at 45 k-points, spin-polarised): 10 to 12 s each on 16 vCPUs, summing to 32 s.", "Together these used 29 vCPU-minutes."]}}